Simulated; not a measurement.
{"formula": "LaCo2Al", "space_group": "R-3m", "property": "magnetocrystalline anisotropy and orbital moments", "method": {"name": "r²SCAN with spin–orbit coupling, in the projected form, by second variation, summed by tetrahedra", "program": "dft", "known_error": "On 20 ferromagnetic metals in our tests, given their measured structures and orders, it had the measured easy direction for 16 and the anisotropy constant within a factor of two for 10, but another order can reverse its sign. r²SCAN has no unique form for spins that can tilt. On 60 random magnets with small cells, in the DFT code but with smearing, older PAW data and coarser k-meshes, the spin–orbit part in its multicollinear form, which we trust less, differed from the projected form's by a median of 21%, and had the other sign for 6. In the projected form, second variation came within 10% of self-consistent runs for 56 of the 58 of those that had both."}, "notes": ["The anisotropy is for 0 K, and includes the dipolar energy. We haven't tested the orbital moments against measurements.", "The remaining notes are on the crystal's structure and ground state.", "r²SCAN puts the magnetic metals Cr, Fe and Co too low in energy beside many of their compounds, so one that has been made can seem unstable, most of all where that element is among its competing phases.", "r²SCAN can give a metal moments that are too large, or that the real one lacks, and can choose the wrong order."], "values": {"anisotropy_constant_MJ_per_m3": -1.18, "anisotropy_energy_meV_per_magnetic_atom": -0.29, "easy_plane_at_right_angles_to": "c", "direction_is_clear_of_the_k_point_error": true, "orbital_moments_μB": {"spins along c": {"Co": 0.061, "Al": -0.003}, "spins along a": {"Co": 0.08, "Al": 0.002}}}, "structure": {"cell": {"a": 4.215, "c": 15.496}, "sites": [["La", "3a", 0, 0, 0], ["Co", "6c", 0, 0, 0.1783], ["Al", "3b", 0, 0, 0.5]], "relaxed_in": "r²SCAN", "starting_structure": "a calculated one from the Alexandria database"}, "ground_state": {"method": "r²SCAN", "program": "dft", "energy_above_hull_meV_per_atom": 88, "magnetic_order": "antiferromagnetic"}, "notes_on_the_results": {"notes": ["In the calculated order, spins are parallel out to 4.88 Å, and opposed in all of the Co–Co pairs at 5.39 Å and in all at 5.53 Å. The real crystal's pattern can be another.", "Spin–orbit coupling is added to the collinear state by second variation. In r²SCAN the spin moments within atomic spheres are Co ±1.69 μB.", "The spins lie in the plane at right angles to c. Along c they cost 0.294 meV per magnetic atom more, so K = −1.18 MJ/m³, to within about 0.03 from the k-points and how they are summed.", "In meV per magnetic atom, the energy along a less that along c is made of −0.240 from spin–orbit coupling in second variation with smearing, −0.012 from removing the smearing and −0.042 from the dipolar fields between the atoms (without a sample's shape). Half the change in each element's spin–orbit energy is La −0.098, Co −0.130, Al +0.004. That splits what two elements cause together equally between them, and would add up to the first part if second order were exact.", "Orbital moments are means over a site's atoms, projected on orthogonalised (Löwdin) atomic orbitals, in second variation, and positive where parallel to the atom's spin.", "The dipolar part is summed over the spin density of the run without spin–orbit coupling. It leaves out each atom's field on itself, taking an atom to be all the points that lie nearest to it. With touching spheres as the atoms, it would be −0.044 meV per magnetic atom, in place of −0.042.", "In its projected form, r²SCAN sees the spin density only along the direction that is being tested, so a tilt of the spins away from that direction has no exchange field.", "The finest k-mesh has 3,136 points. The directions' energies are summed on it by tetrahedra, which have no smearing but converge more slowly with the k-mesh. The density, the spin and orbital moments and the elements' shares have a Gaussian smearing of 0.1 eV. The PAW data and the cutoff, of 561 eV, are the defaults of the DFT code."]}, "run_times": {"this_property": ["r²SCAN single point (8 atoms, 392 k-points, spin-polarised): 47 s on 4 vCPUs (Intel Xeon).", "NumPy and SciPy, dipolar sum over the spin density: 7 s on 4 vCPUs (Intel Xeon).", "r²SCAN single point with force-theorem magnetic anisotropy, continued from the converged state, 2 runs (8 atoms, 392 k-points, spin-polarised): 1.7 min and 5.6 min (3,136-point k-mesh for the non-self-consistent bands) on 4 vCPUs (Intel Xeon).", "Together these used 33 vCPU-minutes."]}}